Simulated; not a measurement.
{"property": "migration barrier of a dopant or an impurity", "host": "ZnSe", "host_structure": "zinc-blende", "guest": "Au", "defect": "interstitial Au", "charge": 1, "unpaired_electrons": 0, "choice_of_charge": "A rough first look in r²SCAN tried the charges +3, +1, 0 and −1, and set aside +3, for which it had no lowest form that held its carriers. This one was taken as the lowest of the rest over part of the gap. It needn't be the stable one at a given Fermi level.", "definition": "The highest point of the lowest path that was found on which the guest can travel without end in at least one direction, counted from the defect's lowest form (a form is a relaxed local minimum), at a fixed charge and spin. As for diffusion in equilibrium, the path needn't pass through that form, though a guest that starts there has to get out of it first. The guest may take a host atom's site while that atom stays beside it (within 3.3 Å for the lowest form, unless the path has a lower one, and about 4.7 Å on the way, or 0.3 Å more in the larger cell). It leaves out the energy to form the defect, and any trapping at others.", "method": "Plane-wave PAW DFT in our DFT code, on the host's r²SCAN lattice, with the supercell fixed and all atoms free. Forms were relaxed from many starts and joined by climbing-image elastic bands, in r²SCAN at 420 eV, in 64 sites with 2×2×2 k-points. The search then went on from its low forms and hops in 128 sites with one mean-value k-point. In all it took 65 relaxations and 48 bands in r²SCAN. r²SCAN's barrier is from single points on the deciding structures, at 520 eV with 2×2×2 k-points. HSE06's adds to each of those the change from r²SCAN to HSE06 in the 64-site cell, where both relaxed the forms and the bands. HSE06 had no search of its own. The barrier has no spin polarisation. Single points at 420 eV, with the searches' k-points, then tested the lowest form and the highest saddle against r²SCAN's triplet and, if that lay under 2.5 eV above, against a start with opposite spins. Warnings about magnetism can come from those. A charged cell has a uniform background, and no correction, which would nearly cancel in a barrier. There is no zero-point, thermal, spin–orbit or added dispersion term.", "known_errors": "Against measured barriers of interstitials, r²SCAN missed 13 in covalent semiconductors, mostly silicon, by 0.11 eV on average (at worst 0.75 too low); 5 of H, Li and He in TiO₂, SnO₂ and In₂O₃ by 0.42 eV on average (at worst 1.15 too low); and 10 loosely measured ones, most in nitrides, by 0.43 eV on average (at worst 1.15 too low). HSE06 did about as well. None was of a halogen or in HfO₂, ZrO₂ or Al₂O₃, and a measured barrier can include trapping or be along a harder direction. The search can miss a lower form or path. A second one, with other random starts and twice the effort, moved 3 of 97 barriers by over 0.1 eV. VASP, on the same structures, came within 0.02 eV of 18 r²SCAN barriers of closed-shell defects in hosts with a gap, on average, and 0.11 at worst.", "migration_barrier_eV": {"r2SCAN": 0.36, "HSE06": 0.26}, "r2SCAN_barrier_is_for_travel": "in all three dimensions", "directions": {"about": "These are r²SCAN's as relaxed, and those by extent count from form A. Directions and planes are in the conventional cell, and stand for their equivalents, which together may span more dimensions than one path does. All but the lowest had a lighter search, and so are upper bounds.", "r2SCAN_barriers_by_extent_of_travel_eV": {"in all three dimensions": 0.32}}, "path": {"about": "Structures and energies here are r²SCAN's as relaxed, before the final single points, and energies count from form A. A letter stands for all of a form's copies by symmetry, and a hop may be taken either way. Up to five of the lowest forms are listed, with those on the path. Other atoms than those named may lie well off their sites. A hop's end can differ from its form's energy, since with few k-points the copies do, and since nearly alike structures count as one form.", "forms": {"A": {"r2SCAN_energy_eV": 0.0, "is": "Au between the sites. Nearest to the guest are 2 Se at 2.40 Å and 1 Zn at 2.42 Å."}, "B": {"r2SCAN_energy_eV": 0.14, "is": "Au between the sites. Nearest to the guest are 3 Se at 2.54 to 2.58 Å and 3 Zn at 2.54 to 2.60 Å."}, "C": {"r2SCAN_energy_eV": 0.32, "is": "Au between the sites. Nearest to the guest are 4 Zn at 2.61 to 2.63 Å and 6 Se at 2.87 to 2.94 Å."}}, "hops": [{"hop": 1, "between": ["A", "C"], "largest_moves": "Au by 2.0 Å", "r2SCAN_energies_along_it_eV": [-0.06, 0.0, 0.08, 0.1, 0.23, 0.32], "is_the_highest": true}], "a_sequence_of_hops_that_repeats": [1, 1], "at_the_highest_saddle": "Nearest to the guest are 4 Zn at 2.61 to 2.63 Å and 6 Se at 2.87 to 2.94 Å."}, "r2SCAN_as_relaxed_by_sites_in_the_supercell_eV": {"64": 0.35, "128": 0.32, "64, for the larger cell's form and saddle": 0.35}, "structures": {"about": "The cells are the host's r²SCAN ones. The atoms are those within 4.5 Å of the guest, in Å from it, as r²SCAN relaxed them. The saddle needn't lie beside the lowest form.", "space_group": "F-43m (216)", "conventional_cell_ang": [[5.666, 0.0, 0.0], [0.0, 5.666, 0.0], [0.0, 0.0, 5.666]], "supercell_ang": [[0.0, 11.332, 11.332], [11.332, 0.0, 11.332], [11.332, 11.332, 0.0]], "lowest_form": ["Au 0.00 0.00 0.00", "Se 0.08 -1.69 -1.69", "Se 0.08 1.69 1.70", "Zn -2.42 0.01 0.00", "Zn 1.38 0.01 -2.93", "Zn 1.38 2.94 0.00", "Zn 1.38 -2.94 0.01", "Zn 1.38 0.00 2.94", "Se 2.72 1.42 -1.42", "Se 2.72 -1.42 1.42", "Se -3.15 -1.55 1.55", "Se -3.15 1.55 -1.55", "Zn 4.15 0.00 0.00", "Zn -1.48 -2.86 2.86", "Zn -1.48 2.86 -2.86", "Zn -1.69 -2.92 -2.92", "Zn -1.69 2.92 2.92", "Se -0.12 1.40 -4.25", "Se -0.12 -4.25 1.40", "Se -0.12 4.26 -1.40", "Se -0.12 -1.40 4.26"], "highest_saddle": ["Au 0.00 0.00 0.00", "Zn -1.48 1.50 -1.53", "Zn -1.48 -1.53 1.51", "Zn 1.54 1.49 1.50", "Zn 1.53 -1.51 -1.51", "Se -2.87 -0.01 -0.01", "Se 0.04 2.89 -0.02", "Se 0.04 -0.02 2.89", "Se 0.03 -0.01 -2.91", "Se 0.03 -2.92 0.00", "Se 2.94 -0.01 -0.01"]}, "warnings_in_any_run_including_those_set_aside": {"cutoff_below_recommended": "The cutoff of 420 eV is below the recommended 500 eV.", "lost_moment": "An atom or the cell lost its initial magnetic moment.", "changed_spin": "The magnetic moment of an atom or the cell changed by 0.1 Bohr magnetons between two SCF runs.", "barrier_in_doubt": "The path is highest at an end point, so it has no barrier, to the accuracy of force_tolerance.", "neb_end_point": "The last end point is at least 0.136 eV higher than another geometry on the same side of the energy maximum, so the barrier from this end point is underestimated."}, "run_times": ["a first look at one charge, with several r²SCAN relaxations side by side, in our DFT code (65 atoms): 1,341 s on 16 vCPUs (AMD EPYC).", "a stretch of the search, which is many r²SCAN relaxations and elastic bands, in our DFT code, 5 runs (65 to 129 atoms): 720 to 6,487 s each on 16 vCPUs (AMD EPYC).", "r²SCAN single point, in our DFT code, 2 runs (65 atoms): 68 to 71 s each on 16 vCPUs (AMD EPYC).", "r²SCAN single point, at the higher cutoff and on the finer mesh, in our DFT code, 4 runs (129 atoms): 205 to 238 s each on 16 vCPUs (AMD EPYC).", "relaxations in r²SCAN and then in HSE06, in our DFT code, 2 runs (65 atoms): 274 to 326 s each on 16 vCPUs (AMD EPYC).", "elastic bands in r²SCAN and then in HSE06, with their ends' relaxations, in our DFT code, 2 runs (65 atoms): 1,566 to 1,841 s each on 16 vCPUs (AMD EPYC).", "HSE06 single point, in our DFT code (65 atoms): 254 s on 16 vCPUs (AMD EPYC).", "r²SCAN single points that test a closed shell against spin-polarised states, in our DFT code (129 atoms): 344 s on 16 vCPUs (AMD EPYC).", "r²SCAN and HSE06 single points that test a closed shell against spin-polarised states, in our DFT code, 2 runs (65 atoms): 958 to 1,020 s each on 16 vCPUs (AMD EPYC)."]}